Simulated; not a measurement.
{"formula": "RhTi3Te6", "space_group": "R-3", "property": "plasma frequency and Fermi velocity", "method": {"name": "r²SCAN", "program": "The DFT code and BoltzTraP2 26.3.1", "known_error": "In our tests on 28 metals, its plasma frequencies missed the measured ones by 13% in the median and were mostly too high, most of all in the magnets Fe and FeSn, at 1.7 and 2.6 times the measured."}, "notes": ["BoltzTraP2 interpolated the bands from 464 irreducible k-points. The sums over the Fermi surface are at 300 K, without spin–orbit coupling. The plasma frequency is Drude's, unscreened. All electrons are taken to have one mean free path λ, which isn't calculated. Correlations that make electrons heavier are left out."], "values": {"plasma_frequency_eV": 2.29, "rms_fermi_velocity_1e5_m_per_s": 2.91, "resistivity_times_mean_free_path_1e-16_ohm_m2": 29.0, "lowest_plasma_frequency_eV": 2.14, "highest_plasma_frequency_eV": 2.37, "resistivity_times_mean_free_path_along_best_axis_1e-16_ohm_m2": 27.5, "resistivity_times_mean_free_path_along_worst_axis_1e-16_ohm_m2": 32.6}, "structure": {"cell": {"a": 6.648, "c": 19.169}, "sites": [["Rh", "3a", 0, 0, 0], ["Ti", "3b", 0, 0, 0.5], ["Ti", "6c", 0, 0, 0.1654], ["Te", "18f", 0.0002, 0.3387, 0.9206]], "relaxed_in": "r²SCAN", "starting_structure": "a calculated one from the Open Quantum Materials Database"}, "ground_state": {"method": "r²SCAN", "program": "dft", "energy_above_hull_meV_per_atom": 37, "magnetic_order": "none"}, "notes_on_the_results": {"notes": ["The plasma frequency is 2.37 eV in the ab plane and 2.14 along c, with a root mean square of 2.29. On their own k-mesh, these sums have 0.58 states per eV and atom at the Fermi level.", "The resistivity times λ is 27.5 × 10⁻¹⁶ Ω m² in the ab plane and 32.6 along c, with a harmonic mean of 29.0."]}, "run_times": {"this_property": ["r²SCAN single point with band energies, 5 runs (10 atoms, 200 k-points): from 8 s (bands at 60 k-points) to 24 s (bands at 320 k-points) on 16 vCPUs (AMD EPYC), summing to 83 s.", "BoltzTraP2, band interpolation and Boltzmann transport, 3 runs (10 atoms, 5 bands): from 4 s (60 irreducible k-points) to 5 s (464 irreducible k-points) on 4 vCPUs (AMD EPYC), summing to 13 s.", "Together these used 23 vCPU-minutes."]}}